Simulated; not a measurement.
{"property": "capture of carriers at a defect's level", "host": "hafnon, HfSiO₄", "formula": "HfSiO4", "space_group": "I4_1/amd", "defect": "P on a site of Si", "symbol": "P_Si", "level": "(-4/-5)", "series": ["Capture at the levels of P_Si in hafnon, HfSiO₄", "Capture at the (-4/-5) level of P_Si in hafnon, HfSiO₄, alone and with a neighbouring defect", "Capture at the (-4/-5) level of defects on a site of Si in hafnon, HfSiO₄", "Capture at the (-4/-5) level of P on a cation's site, in several hosts"], "method": "Every value is calculated by DFT, and not measured, in our plane-wave PAW DFT code. Each is under its method's name: the screened hybrid HSE06; DD-r²SCAN, which is r²SCAN with a share of 1/ε∞ = 0.269 of unscreened exact exchange; the middle-range hybrid HISS; or plain r²SCAN, whose gap is too narrow. The cell has 180 sites, on r²SCAN's lattice, with one mean-value k-point and smooth cutoffs centred on 510 eV (HSE06 and HISS) and 540 eV (DD-r²SCAN and r²SCAN). Each charge's start came from a search of many sites, shapes and spins in r²SCAN and HSE06, on an earlier build. HSE06 relaxed those starts. To find two states that a downhill path joins, one charge's structure is then given the other charge and relaxed. Each method relaxed both states at those spins, and followed each along the line through the minima, with closed shells kept unpolarised. Lower electronic states were searched for at both minima's structures, and not at the other points. The points take a looser SCF tolerance than the default, which moved a test's energy by under 0.2 meV. Where the carrier leaves its orbital on the defect, the difference of the two curves is extended as a straight line. Levels have Kumagai and Oba's correction (Phys. Rev. B 89, 195205), and count from that method's own band edges. The ions beyond the cell are added, as a second vibration that a point charge displaces, to the relaxation energies, Huang–Rhys factors, light, barriers and cross-sections. Cross-sections follow Alkauskas, Yan and Van de Walle (Phys. Rev. B 90, 075202), on each method's anharmonic curves. All take HSE06's electron–phonon coupling with the bands within 26 meV of the edge, uncorrected for the cell's charge, and a point charge's Sommerfeld factor at HSE06's harmonic mean mass. That analysis is by our own code. There is no spin–orbit coupling, dispersion term, vibrational entropy or narrowing of the gap by vibrations.", "lab_check": {"result": "This kind missed most of the marks that were set before it was compared with measurements. Only its levels passed. The figures are HSE06's, mostly for Si, Ge and GaN, and no gate oxide or silicon nitride was checked.", "levels": "Passed in HSE06 and DD-r²SCAN, and missed in the other two. 55 of 57 were found, and missed by 0.13 eV on average (10% of the gap), and by up to 0.67. DD-r²SCAN's missed by 0.13, HISS's by 0.18 and r²SCAN's by 0.28. Differences within a host missed by 0.14 eV, which is 90% of their mean size, though those over 0.2 eV had the right sign in 93% of pairs. The only three in oxides (Ga₂O₃ and ZnO) were all about 0.4 eV too shallow (34 to 71% of their depth). HSE06's gaps of GaN and AlN are 8% too narrow, and the other hybrids' 5 to 16% too wide. Oxides' gaps may be further off.", "relaxation_energies": "Missed. 20 were too large by 0.17 eV on average (53% of the measured mean), as an offset and not a factor, and the other hybrids' were larger still. In GaN about 0.07 eV of that comes from how the measured ones are defined. Changes within a host were good to 28%, and those over 0.1 eV had the right sign in 96% of pairs. Ten phonon energies were 37% too low, largely as they leave out the ions beyond the cell.", "light": "Missed. All 16 energies were too low, by 0.45 eV on average (17%; DD-r²SCAN's missed by 12% and HISS's by 11%) and by up to 1.3 in ZnO, though changes over 0.2 eV within a host all had the right sign. Ten widths in GaN were within 11% on average, but their order was unreliable.", "cross_sections": "Missed badly. 30 of 44 got a value. The 16 that release under three times their relaxation energy were off by a median factor of 10, and by up to 10⁵. The other 14 were off by a median factor of about 6,000, and by up to 10¹⁰ or more, nearly all too low, as were all 7 at attractive centres.", "barriers": "Missed. The cross-sections' own had a value for only 11, which missed by 0.02 eV on average, or as much as their size. Of the 16 classical barriers on the curves, 8 were under 0.1 eV, and the rest were 0.12 to 2.3 eV. So a high barrier or a small cross-section here doesn't show that the real capture is slow."}, "known_error": "A random sample, of 69 levels of 25 defects, was repeated in HSE06 in a cell about twice as large, at one k-point. In gaps over 2 eV the levels moved by 0.3% of the gap on average, the relaxation energies by 1.5% of their mean and the barriers by 5% of theirs. In narrower gaps those were 1.3%, 7% and 27%, the last mostly in a few cases. Cross-sections typically moved under twofold, but at worst by over 10⁵ (in Ge). By the later, fuller set of those repeats, about one in nine distances between the minima, and one in seven Huang–Rhys factors, moved by 10% or more. Searching 26 crossings in all coordinates changed their barriers by about 20% of their mean, and lowered 5 by over 0.1 eV. In a small cell, VASP's HSE06 repeated 172 sums of the two relaxation energies to 0.3% of their mean in the wider gaps, and to 0.5% in the narrower. In one more it ended in another electronic state, and was 55% higher. A barrier that rests on an extended curve is rough. Searching 61 defects again, with three times the random moves, found a lower state at 7 of their 183 stable charges (4%).", "definitions": "Q is the mass-weighted distance along the straight line from the higher charge's minimum (x = 0) to the lower's (x = 1). A charge's relaxation energy is its energy at the other's structure above its own minimum. Its phonon energy is from the cell's curvature along Q about that minimum, and its Huang–Rhys factor counts the phonons in its relaxation. A barrier on the curves is the least classical energy at which the two states meet, with the carrier at its band's edge. Tunnelling or a crossing off the line can make a real activation energy far lower, and a repulsive centre's field adds to it. Marcus's is (released − λ)²/4λ, for the mean relaxation energy λ, where the two are within twofold. A capture is inverted if it releases more than the final charge's relaxation energy. Light's energies are vertical ones, between the level and that band's edge. They're given where they lie in the gap and both charges keep the carrier on the defect, and don't show that it glows. A width is at half height, for a Gaussian. It takes one vibration along the line for all those in the cell, and so is narrower than they would give wherever soft and stiff ones both take part. A cross-section is for direct capture by many phonons alone, into one final structure, and is the coefficient over √(3kT/m), with the density-of-states mass. It leaves out capture through excited or hydrogen-like states, other vibrations, Auger capture and light, so a real one can be far larger. The carrier is taken to be in its band, though many oxides trap holes by themselves. A host's atom between the sites, with an empty site beside it, has sometimes just swung aside by about 1 Å, with its bonds whole. A small v is a vacancy.", "notes_with_values_in_HSE06_unless_they_name_another_method": ["Some of these results are doubtful; see the notes after them."], "band_gap_eV": {"HSE06": 7.24, "DD-r²SCAN": 8.59, "HISS": 8.21, "r²SCAN": 5.99}, "level_above_valence_band_eV": {"HSE06": 6.52, "DD-r²SCAN": 7.37, "HISS": 7.31, "r²SCAN": 5.66}, "distance_between_the_minima_u½Å": {"HSE06": 6.12, "DD-r²SCAN": 6.19, "HISS": 6.18, "r²SCAN": 6.08}, "longest_move_of_an_atom_Å": {"HSE06": 0.71, "DD-r²SCAN": 0.71, "HISS": 0.72, "r²SCAN": 0.69}, "part_of_each_relaxation_energy_from_ions_beyond_the_cell_eV": 0.31, "states": [{"charge": -4, "net_spin_μB": 1, "structure_in_HSE06": "One P lies between the sites, with 2 O at 1.64 to 1.66 Å and 1 Si at 2.23 Å. A 4-fold site of Si is empty, 1.88 Å from the P.", "relaxation_energy_eV": {"HSE06": 1.92, "DD-r²SCAN": 2.01, "HISS": 2.08, "r²SCAN": 1.81}, "phonon_energy_meV": {"HSE06": 53, "DD-r²SCAN": 55, "HISS": 56, "r²SCAN": 51}, "Huang_Rhys_factor": {"HSE06": 34.0, "DD-r²SCAN": 34.0, "HISS": 35.0, "r²SCAN": 32.0}}, {"charge": -5, "net_spin_μB": 0, "structure_in_HSE06": "One P lies between the sites, with 1 O at 1.65 Å, 1 Si at 2.11 Å and 1 Hf at 2.47 Å. A 4-fold site of Si is empty, 2.23 Å from the P.", "relaxation_energy_eV": {"HSE06": 1.78, "DD-r²SCAN": 1.99, "HISS": 2.03, "r²SCAN": 1.61}, "phonon_energy_meV": {"HSE06": 29, "DD-r²SCAN": 30, "HISS": 30, "r²SCAN": 28}, "Huang_Rhys_factor": {"HSE06": 55.0, "DD-r²SCAN": 59.0, "HISS": 60.0, "r²SCAN": 49.0}}], "electron_capture": {"reaction": "P_Si(-4) + e⁻ → P_Si(-5)", "centre": "repulsive", "energy_released_eV": {"HSE06": 0.73, "DD-r²SCAN": 1.21, "HISS": 0.9, "r²SCAN": 0.33}, "Marcus's_barrier_eV": {"HSE06": 0.17, "DD-r²SCAN": 0.08, "HISS": 0.16, "r²SCAN": 0.28}, "absorbed_light_that_frees_the_carrier_eV": {"HSE06": 2.64, "DD-r²SCAN": 3.23, "HISS": 2.97, "r²SCAN": 2.14}, "doubts_on_the_cross_section": "A point charge overstates the repulsion of so heavy or weakly screened a carrier.", "direct_multiphonon_cross_section_at_300_K_cm²": {"HSE06": "under 1e-24", "DD-r²SCAN": "under 1e-24", "HISS": "under 1e-24", "r²SCAN": "under 1e-24"}, "in_HSE06": {"coupling_eV_per_u½Å": 0.0061, "coupling_taken_at": "P_Si(-5)", "Sommerfeld_factor_at_300_K": 3.2e-13}}, "hole_capture": {"reaction": "P_Si(-5) + h⁺ → P_Si(-4)", "centre": "attractive", "energy_released_eV": {"HSE06": 6.52, "DD-r²SCAN": 7.37, "HISS": 7.31, "r²SCAN": 5.66}, "barrier_on_the_curves_eV": {"HSE06": "over 2.5", "DD-r²SCAN": "over 2.5", "HISS": "over 2.5", "r²SCAN": "over 2.5"}, "Marcus's_barrier_eV": {"HSE06": "over 2.5", "DD-r²SCAN": "over 2.5", "HISS": "over 2.5", "r²SCAN": 2.29}, "emitted_light_eV": {"HSE06": 4.6, "DD-r²SCAN": 5.36, "HISS": 5.23, "r²SCAN": 3.85}, "its_width_at_0_K_eV": {"HSE06": 0.49, "DD-r²SCAN": 0.5, "HISS": 0.5, "r²SCAN": 0.48}, "doubts_on_the_cross_section": "In HSE06 the capture releases over three times its relaxation energy, where one vibration gives far too little, and other routes usually take over. An attractive centre often captures much faster through its hydrogen-like states.", "direct_multiphonon_cross_section_at_300_K_cm²": {"HSE06": "under 1e-24", "DD-r²SCAN": "under 1e-24", "HISS": "under 1e-24", "r²SCAN": "under 1e-24"}, "in_HSE06": {"coupling_eV_per_u½Å": 0.0049, "coupling_taken_at": "P_Si(-4)", "Sommerfeld_factor_at_300_K": 110.0}}, "agreement_between_methods": {"the_level_lies": {"in the gap's upper half": "HSE06, DD-r²SCAN, HISS and r²SCAN"}, "the_lower_barrier_on_the_curves_is": {"the electron's": "HSE06, DD-r²SCAN, HISS and r²SCAN"}, "the_electron's_capture_is": {"not inverted": "HSE06, DD-r²SCAN, HISS and r²SCAN"}, "the_hole's_capture_is": {"inverted": "HSE06, DD-r²SCAN, HISS and r²SCAN"}, "range_of_λ_among_the_hybrids_as_percent_of_its_mean": 10}, "atoms_in_HSE06": {"orbital_that_takes_the_carrier": "By Löwdin's projections at x = 0.5 and one k-point, which can make like atoms differ, it has 30% on P1 (mostly p), 16% on O1 (mostly p), 14% on Hf1 (mostly d) and 12% on Hf2 (mostly d), and 1% on the half of the atoms that is furthest from the defect.", "bonds_and_near_distances_that_change_most_Å_from_-4_to_-5": ["P1–O1 1.640 → 2.668", "Hf1–O1 2.214 → 1.971", "O7–Hf1 2.142 → 2.349", "Hf3–O1 2.109 → 1.909", "Hf2–P1 2.660 → 2.468", "Hf1–O8 2.371 → 2.546"], "columns": "atom | place at x = 0, in Å from the defect's middle | move to x = 1, in Å | moments at x = 0 and 1, in μB | Bader charges likewise", "nearest_atoms": ["P1 | 0.80 0.49 0.09 | 0.20 0.25 0.28 | 0.20 0.00 | 0.72 -0.24", "O1 | 0.39 -0.47 -1.17 | 0.07 -0.63 -0.32 | 0.07 0.00 | -1.47 -1.25", "O2 | -0.59 0.82 0.94 | 0.07 0.05 0.06 | 0.03 0.00 | -1.47 -1.47", "O3 | -0.77 -1.75 1.16 | -0.03 0.01 0.00 | 0.00 0.00 | -1.25 -1.24", "O4 | -2.11 -0.44 -1.32 | 0.02 0.05 0.03 | 0.00 0.00 | -1.25 -1.25", "Si1 | 2.43 -0.42 1.31 | 0.04 0.00 0.04 | 0.05 0.00 | 3.19 3.19", "O5 | 3.26 0.69 0.32 | -0.01 -0.07 -0.14 | 0.04 0.00 | -1.50 -1.46", "Hf1 | 2.57 -0.49 -1.53 | -0.24 0.01 0.02 | 0.35 0.00 | 2.56 2.67", "Hf2 | 2.42 2.59 -0.10 | 0.06 0.08 0.02 | 0.06 0.00 | 2.67 2.63", "Hf3 | -0.87 -0.46 -2.87 | 0.08 -0.08 0.04 | 0.02 0.00 | 2.82 2.77", "O6 | 1.26 2.84 1.86 | -0.05 0.27 0.09 | 0.02 0.00 | -1.56 -1.56", "O7 | 4.69 -0.63 -1.27 | -0.03 -0.05 -0.03 | 0.01 0.00 | -1.53 -1.53", "O8 | 3.76 -0.47 -3.58 | 0.01 -0.01 -0.03 | 0.01 0.00 | -1.55 -1.56"]}, "curves_in_HSE06": {"columns": "x | Q in u½Å | the cell's energy in eV above its own minimum, of P_Si(-4) | of P_Si(-5). Brackets mark a point that the curve leaves out, as one charge's electrons are changing their state there or before it, and a dash one that wasn't obtained.", "points": ["-0.34 | -2.05 | 2.669 | (4.634)", "-0.27 | -1.64 | 1.446 | (3.339)", "-0.19 | -1.17 | 0.612 | 2.407", "-0.16 | -0.97 | 0.394 | 2.144", "0.00 | 0.00 | 0.000 | 1.479", "0.17 | 1.02 | 0.198 | 1.302", "0.33 | 2.04 | 0.503 | 1.122", "0.50 | 3.06 | 0.732 | 0.780", "0.67 | 4.08 | 0.941 | 0.389", "0.83 | 5.10 | 1.219 | 0.103", "1.00 | 6.12 | 1.611 | 0.000", "1.20 | 7.32 | 2.237 | 0.144", "1.40 | 8.57 | 3.084 | 0.595", "1.62 | 9.90 | 4.201 | 1.397", "1.85 | 11.29 | 5.637 | 2.604"]}, "host_crystal": {"primitive_cell_Å": ["3.2906 3.2906 2.9854", "-3.2906 -3.2906 2.9854", "3.2906 -3.2906 -2.9854"], "supercell_matrix": [[3, 1, 1], [-1, 0, 2], [-2, -3, -2]], "nearest_image_Å": 13.7, "means_over_directions_in_r²SCAN": {"optical_permittivity": 3.72, "static_permittivity": 11.6, "mean_longitudinal_optical_phonon_meV": 95}, "masses_of_one_band_and_valley_in_HSE06": {"electron": {"density_of_states": 6.1, "harmonic_mean": 2.6}, "hole": {"density_of_states": 3.6, "harmonic_mean": 2.3}}}, "notes_on_the_results": {"notes_with_values_in_HSE06_unless_they_name_another_method": ["In P_Si(-4), P has left its site.", "P_Si(-4) is never the lowest charge (a negative U), by at least 0.37 eV: -3 and -5 are equal at 6.89 eV from the valence band's edge.", "In P_Si(-5), P has left its site.", "In HSE06, DD-r²SCAN, HISS and r²SCAN the charge correction of P_Si(-5) is large or fits poorly, so the level is less sure.", "In HSE06, DD-r²SCAN, HISS and r²SCAN an atom moves by over 0.6 Å, so one straight vibration describes the change only roughly."]}, "run_times": ["HSE06 relaxation and search for lower electronic states in our DFT code, 3 runs (180 atoms): 30 to 48 s each on one H100.", "HSE06 in our DFT code: both charges' relaxations, the points of both curves, and the searches for lower electronic states (180 atoms): 297 s on one H100.", "HSE06 relaxation of the perfect supercell, and band edges in the primitive cell, in our DFT code (180 atoms): 23 s on one H200.", "HSE06 electron–phonon couplings with the band edges in our DFT code (180 atoms): 269 s on one H100.", "DD-r²SCAN in our DFT code: both charges' relaxations, the points of both curves, and the searches for lower electronic states (180 atoms): 629 s on one H100.", "DD-r²SCAN relaxation of the perfect supercell, and band edges in the primitive cell, in our DFT code (180 atoms): 21 s on one H200.", "HISS in our DFT code: both charges' relaxations, the points of both curves, and the searches for lower electronic states (180 atoms): 383 s on one H100.", "HISS relaxation of the perfect supercell, and band edges in the primitive cell, in our DFT code (180 atoms): 57 s on one H200.", "r²SCAN in our DFT code: both charges' relaxations, the points of both curves, and the searches for lower electronic states (180 atoms): 1,503 s on 32 vCPUs (Intel Xeon).", "r²SCAN relaxation of the perfect supercell, and band edges in the primitive cell, in our DFT code (180 atoms): 29 s on 32 vCPUs (AMD EPYC)."]}